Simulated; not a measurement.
{"formula": "Mg2GeS4", "space_group": "Pnma", "property": "band gap", "method": {"name": "HSE06, without phonons or spin–orbit coupling, but for the values that name the coupling", "program": "dft", "known_error": "In our tests on 150 semiconductors to which it gave 1 to 4 eV, HSE06 missed the measured gap by 0.3 eV on average, and was up to about 1 eV too narrow in ionic ones."}, "notes": ["HSE06's band edges were sought on its k-mesh, at points where the ground state's bands lie at or near their edges, and where its own levels pointed to a narrower gap. So a place that symmetry doesn't fix is usually taken from those bands, and is only rough.", "Coordinates of k are in the reciprocal axes of the conventional cell."], "values": {"band_gap_eV": 3.49, "gap_type": "indirect", "valence_top_at": "Γ", "conduction_bottom_at": "near k = (0, 0, 0.33)", "least_direct_gap_eV": 3.61, "least_direct_gap_at": "Γ", "band_gap_with_spin_orbit_eV": 3.49}, "structure": {"cell": {"a": 12.83, "b": 7.463, "c": 6.024}, "sites": [["Mg", "4a", 0, 0, 0], ["Mg", "4c", 0.2307, 0.25, 0.4957], ["Ge", "4c", 0.4107, 0.25, 0.913], ["S", "4c", 0.0685, 0.25, 0.744], ["S", "4c", 0.4075, 0.25, 0.2763], ["S", "8d", 0.167, 0.5179, 0.2492]], "relaxed_in": "r²SCAN", "starting_structure": "a calculated one from the Materials Project"}, "ground_state": {"method": "r²SCAN", "program": "dft", "energy_above_hull_meV_per_atom": 0, "band_gap_eV": 2.78, "magnetic_order": "none"}, "notes_on_the_results": {"notes": ["Spin–orbit coupling doesn't change the gap in r²SCAN on this structure, and so is taken not to change HSE06's."]}, "run_times": {"this_property": ["HSE06 single point with band energies (28 atoms, 18 k-points, bands at 1 k-point): 33 s on 32 vCPUs (AMD EPYC).", "r²SCAN+SOC single point with band energies (28 atoms, 18 k-points, with a search for the band edges over many further k-points): 26 s on 16 vCPUs (AMD EPYC).", "Together these used 25 vCPU-minutes.", "Of these, the runs added for a study of the band edges with spin–orbit coupling (methods run: r²SCAN+SOC) used 6.9 vCPU-minutes.", "A calculation may also rest on runs that weren't added for it."]}}